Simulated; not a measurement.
{"formula": "TiRh6Ir", "space_group": "Fm-3m", "property": "optical response and colour of a metal", "method": {"name": "r²SCAN", "program": "dft", "known_error": "In our tests on 21 metals, its reflectance near 633 nm missed the measured one by 4 percentage points in the median, but by 19 to 28 in copper, TiN and AuAl₂, and in an earlier test by 38 in VN."}, "notes": ["The spectrum is that of independent particles, without local fields or spin–orbit coupling. The free electrons' damping isn't calculated, but taken as 0.1 eV. The transitions between bands are smeared by 0.1 eV, and their lifetimes, which would smooth peaks and dips, are left out.", "A reflectance is a flat surface's at normal incidence, and the colour is that of its mirror reflection in daylight. They and ε are means over polarisations. The film is free-standing and has that mean ε, and the sunlight is AM1.5G. The sphere is far smaller than the wavelength, and a value for a range is a mean over photon energy.", "The lowest plasmon is taken as the first energy at which ε₁ rises through zero with an ε₂ under 2, or under 5 if that zero is sharp. The strongest peak of energy loss can lie far higher. Over 8 eV ε₁ often grazes zero, so the plasmon can be many eV wide, and another zero could have counted. Its energy hasn't been tested against measurement."], "values": {"unscreened_plasma_energy_of_free_electrons_eV": 7.32, "lowest_plasmon_eV": 9.33, "interband_onset_eV": null, "reflectance_percent": {"450 nm": 72, "550 nm": 73, "633 nm": 78, "650 nm": 77}, "permittivity_at_633_nm": {"ε1": -28, "ε2": 36}, "interband_ε2": {"0.5 eV": 132, "0.75 eV": 87, "1 eV": 66, "1.25 eV": 62, "1.5 eV": 53, "2 eV": 33, "3 eV": 20, "5 eV": 6.8}, "plasmonic_quality_−ε1/ε2_at_633_nm": 0.79, "colour_CIELAB": {"L*": 89, "a*": 1, "b*": 2, "C*": 3}, "sunlight_absorbed_by_an_opaque_piece_percent": 23, "daylight_through_a_10_nm_film_percent": 11, "absorption_of_a_small_sphere_in_water_um2_per_um3": {"400 to 700 nm": 7.7, "700 to 1350 nm": 2.0}, "mean_interband_ε2_from_800_to_2500_nm": 76}, "structure": {"cell": {"a": 7.627}, "sites": [["Ti", "4a", 0, 0, 0], ["Rh", "24d", 0, 0.25, 0.25], ["Ir", "4b", 0.5, 0.5, 0.5]], "relaxed_in": "r²SCAN", "starting_structure": "a calculated one from the Open Quantum Materials Database"}, "ground_state": {"method": "r²SCAN", "program": "dft", "energy_above_hull_meV_per_atom": 0, "magnetic_order": "none"}, "notes_on_the_results": {"notes": ["With the transitions between bands, the lowest plasmon lies at 9.33 eV, where the mean ε₁ rises through zero and ε₂, with the free electrons' part, is 1.4.", "The mean ε₂ of the transitions between bands is already over 1 at 0.3 eV, the lowest energy that is looked at, so no onset is given. A clear window, in which it stays under 1 just above the plasmon, is looked for only where the plasmon lies under 5 eV.", "The absorption of a small sphere of it in water has no strong, clear peak between 0.5 and 5 eV, but rises to 59 μm² per μm³ by 5 eV. The sphere's plasmon needs ε₁ near −3.5 and a small ε₂."]}, "run_times": {"this_property": ["r²SCAN single point with independent-particle optics (8 atoms, 8×8×8 k-mesh, 143 bands, k·p interpolation between the k-points): 38 s on 4 vCPUs (AMD EPYC)."]}}